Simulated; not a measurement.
{"formula": "Sc2Mn3Ir", "space_group": "C2/m", "property": "magnetic moments under pressure", "method": {"name": "r²SCAN, from cells of slightly less and more volume with the shape and atoms relaxed, at 0 K", "program": "dft", "known_error": "In our tests of r²SCAN on three strongly magnetic metals, the net moment's fall with pressure was within 12% of the measured one in two of them, but three times too small in YFe₂, and in 29 crystals whose d ln m/d ln V was 1 or more, another meta-GGA found no magnetic order in half, and typically differed by a factor of two in the rest."}, "notes": ["r²SCAN can give V, Cr or Mn moments that are too large, or that the real metal lacks, and may then make it far too soft. In one test, on ten metals in which a third or more of the atoms were of those elements and had at least 1 μB, three bulk moduli were 24 to 43% below the measured ones, and the rest within 18%.", "The values leave out spin–orbit coupling.", "The remaining notes are on the crystal's structure and ground state.", "r²SCAN can give a metal moments that are too large, or that the real one lacks, and can choose the wrong order.", "r²SCAN's large moments on Mn made several metals' volumes over 5% too large in our tests."], "caution": "The crystal's structure or ground state is in some doubt; see the notes after the results.", "values": {"log_moment_slope_with_log_volume": 1.27, "hydrostatic_bulk_modulus_GPa": 99.7}, "structure": {"cell": {"a": 8.618, "b": 5.236, "c": 5.213, "beta": 123.91}, "sites": [["Sc", "4i", 0.3739, 0, 0.6214], ["Mn", "2a", 0, 0, 0], ["Mn", "4e", 0.25, 0.25, 0], ["Ir", "2c", 0, 0, 0.5]], "relaxed_in": "r²SCAN", "starting_structure": "a calculated one from the Alexandria database"}, "ground_state": {"method": "r²SCAN", "program": "dft", "energy_above_hull_meV_per_atom": 0, "magnetic_order": "ferrimagnetic", "kind_of_order_is_decided_in_this_method": false}, "notes_on_the_results": {"notes": ["With 2% less and more volume (steps of 0.02 in ln V), and the shape and atoms relaxed, in the same magnetic order, the pressure changes by +2.08 and −1.91 GPa, which is a bulk modulus of 99.7 GPa. Each 1% of volume changes a by 0.39%, b by 0.38% and c by 0.25%, and the angles too.", "The integral of the spin density's size, which is 1.93 μB per atom, changes by −2.59% when squeezed and by +2.50% when stretched, so d ln m/d ln V is 1.27. The net moment changes by +0.006 and +0.007 μB per formula unit.", "The remaining notes are on the crystal's structure and ground state.", "The magnetic order is undecided, since most of the net moment is that of Mn spins, alone or in chains or layers, on which the other spins' couplings largely cancel, and no order was obtained that differs only in that these alternate.", "A non-collinear magnetic order, of which none was calculated, is likely to be lower.", "The starting and relaxed structures are both distorted forms of one more symmetric crystal, but about different axes of it. The given structure, and any values by direction, are those of one domain of that distortion. A mixture of domains, or warmth, could average the distortion out."]}, "run_times": {"this_property": ["r²SCAN relaxation in a fixed cell, 7 runs (6 atoms, 945 k-points, spin-polarised): from 23 s (1 step) to 35 s (3 steps) on 16 vCPUs, summing to 3.2 min."]}}